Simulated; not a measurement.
{"subject": "Diffusion of one Sb adatom on θ-TaN(0001), with a full layer of NH in the places of the next N", "series": ["Adatoms on θ-TaN(0001), with a full layer of NH in the places of the next N, in which the adatom changes"], "substrate": "The cell has Ta₄₈H₁₂N₄₈ and one adatom, in 10.15 × 10.15 Å at 120°, and is 26.4 Å high. The slab was cut from the bulk crystal, with 7 atomic layers, and Ta outermost on both sides before its top was covered. The lowest 3 are held at the bulk's places. Its lattice constants are r²SCAN+rVV10's. θ-TaN has the structure of WC, and isn't the usual hexagonal phase, ε. Barrier films are mostly cubic or amorphous. The full, ordered layer is an idealised ending. The clean slab was relaxed in each semilocal method, also from one random shake, which found nothing lower by over 0.02 eV.", "method": {"rev-vdW-DF2": "Plane-wave PAW in the DFT code, with a cutoff of 510 eV (the middle of a smooth one), 3 × 3 k-points centred on Γ, Gaussian smearing of 0.15 eV extrapolated to zero, and a dipole correction. Spin is collinear, with a free moment. Each site and saddle is converged to 0.03 eV/Å on DFT's own forces, and each saddle's DFT curvature along its path is negative or nearly zero, unless a doubt says otherwise. Forces had an SCF tolerance of 1e-6 eV an atom, which is looser than the default. Each energy had the default, and the program's search for lower electronic states. In a magnetic slab that search keeps the order of the slab's moments.", "r²SCAN+rVV10": "Converged in the same way in the same cell, with a cutoff of 510 eV. Its points began at rev-vdW-DF2's, and it had no search of its own for other sites or paths.", "RPBE": "Converged in the same way in the same cell, with a cutoff of 510 eV. Its points began at rev-vdW-DF2's, and it had no search of its own for other sites or paths.", "search": "The learned potential PET-MAD-S v1.6.0 and then PET-OMAD-S v1.0.0, corrected to this case's 41 rev-vdW-DF2 points, proposed the structures. From 6 unlike places it found 3 sites and traced 6 paths between sites. Exchange with the surface's atoms isn't covered. Every energy here is DFT's, but which sites a saddle joins, and the stability of each point in other directions, rest on that corrected potential. Two uncorrected potentials also relaxed starts on and between the surface's caps. DFT tried 4 proposals of theirs, which gave no site under the lowest until then.", "left_out": "The energies have no zero-point or thermal part, and no spin–orbit coupling. The cell is neutral, and the surface has no defects but those named."}, "known_errors": ["Against 87 measured barriers on flat faces, mostly of metals, r²SCAN+rVV10's median error is 26% (0.08 eV), more often too high than too low, which misses our mark of 20%. Between cases that share an adatom or a substrate and differ by over 0.1 eV, it has the right order in 169 of 186 pairs, with a mean error of 47% of the mean difference. The measurements have errors too, and those of different laboratories sometimes differ severalfold. Only 9 of them aren't on metals (Ge(001), Si(001), TiO2(110), graphene), and there the median error is 31% (0.09 eV), or 26% in PBEsol.", "Against 26 measured adsorption energies of metal atoms, nearly all on metals, r²SCAN+rVV10's median error is 26% (0.53 eV; always guessing the measured median gives 15%), and it binds too strongly in 21. That misses our mark of 10%.", "A harder search from other starts, begun on another potential, was made for 19 random cases of this sort (4 slower ones, on the less symmetric faces above all, had not ended, and may do worse). It changed 1 of 18 barriers by over 0.03 eV (+0.12 eV), and 3 more had a value in only one of the searches. Rearranged structures are only met by chance, and it met one over 0.1 eV below the usual search's lowest in 4 of those cases. In one its lowest site was 0.1 eV (3%) lower.", "Thicker or wider slabs of this sort weren't tried with an adatom."], "meanings": "An adsorption energy is from the clean slab and the free atom, and is negative where the atom binds. A barrier for hopping is the highest saddle on the lowest route that was found from the adatom's lowest site to a copy of it, less that site's energy. A structure counts as rearranged, and not as a site, if an atom of the slab has left its place, or if the adatom lies over 2 Å below where it would touch the slab from above (by covalent radii). Hydrogen isn't counted in that height, and at a site the hydrogens may have turned, and one may have left its atom, by up to 4.2 Å.", "doubts": ["Some of these results are doubtful; see the notes after them."], "energies_eV": {"barrier for hopping, in the easiest direction": {"rev-vdW-DF2": 0.364, "r²SCAN+rVV10": 0.288, "RPBE": 0.362}, "adsorption energy at the search's lowest site, which is only metastable": {"rev-vdW-DF2": -1.051, "r²SCAN+rVV10": -0.901, "RPBE": -0.173}, "adsorption energy in a structure with a surface bond to H opened": {"rev-vdW-DF2": -1.457, "r²SCAN+rVV10": -1.307, "RPBE": -0.645}}, "agreement_between_methods": ["The barrier for hopping spans 0.076 eV among these 3 methods, or 22% of their mean size.", "The adsorption energy spans 0.878 eV among these 3 methods, or 124% of their mean size.", "The adsorption energy in a structure with a surface bond to H opened spans 0.812 eV among these 3 methods, or 71% of their mean size.", "They agree on the sign of each energy that more than one of them gives."], "rates_per_second": {"about": "At 25, 100, 250 and 400 °C, for crossing one copy of that saddle from the site that its barrier counts from, by transition-state theory with no tunnelling or recrossing. Every method takes rev-vdW-DF2's prefactors, which treat the adatom alone, on a held slab, as a quantum harmonic oscillator. The prefactors haven't been checked against measurements, and an error of 0.1 eV in a barrier changes a rate 49-fold at 25 °C and 5.6-fold at 400 °C.", "hopping, in the easiest direction": {"prefactor": "1.9e12, 1.9e12, 1.9e12, 1.9e12 (from vibrations of 2.1, 4.2 and 4.8 THz at the site, and 4.7 and 4.9 THz across the saddle)", "rev-vdW-DF2": "1.3e6, 2.3e7, 5.9e8, 3.6e9", "r²SCAN+rVV10": "2.6e7, 2.5e8, 3.2e9, 1.3e10", "RPBE": "1.4e6, 2.5e7, 6.2e8, 3.7e9", "fastest_over_slowest": "19, 11, 5.4, 3.7"}}, "routes_in_rev-vdW-DF2": {"barrier for hopping, in the easiest direction": "Routes of this height span the whole plane. On the corrected potential one of them has 3 moves, of 1.0, 1.0 and 1.3 Å, and advances by (-2.5, -1.5) Å."}, "sites_and_saddles_in_rev-vdW-DF2": {"lowest site": {"nearest_neighbours_A": "2 N at 2.15, 2 H at 2.52, 1 H at 2.71, 1 H at 2.80, 1 N at 3.07, 1 Ta at 3.11", "height_over_the_clean_slab's_outermost_atom_A": 0.77, "most_displaced_atom_of_the_slab": "H, by 0.88 Å", "adatom's_Bader_charge_e": 0.72, "adatom's_Hirshfeld_moment_muB": 0.0, "change_in_the_work_function_eV": 0.12, "atoms_around_the_adatom_A": "Sb 0.00 0.00 0.00; N -1.33 0.53 -1.60; N 1.12 -0.89 -1.60; H -1.98 1.14 -1.06; H 1.98 -1.14 -1.06; H 1.30 2.25 -0.77; H -1.35 -2.34 -0.77; N 1.24 2.15 -1.79; Ta 0.37 0.64 -3.02; N -1.35 -2.34 -1.80; Ta -2.17 -0.85 -3.03; Ta 0.35 -2.30 -3.03; H -1.32 3.61 -0.76; H 3.79 0.66 -0.76; H -3.84 -0.88 -0.76; H 1.16 -3.77 -0.76"}, "saddle of the hop": {"energy_over_the_lowest_site_eV": 0.364, "nearest_neighbours_A": "2 N at 2.09, 1 N at 2.43, 2 H at 2.52, 1 H at 2.66, 1 H at 3.20, 1 Ta at 3.21, 2 Ta at 3.42", "height_over_the_clean_slab's_outermost_atom_A": 0.62, "most_displaced_atom_of_the_slab": "H, by 0.84 Å", "adatom's_Bader_charge_e": 1.09, "adatom's_Hirshfeld_moment_muB": 0.34, "cell's_moment_muB": 0.36, "change_in_the_work_function_eV": -0.21, "adatom's_rough_share_of_the_motion_along_the_path": 0.57, "atoms_around_the_adatom_A": "Sb 0.00 0.00 0.00; N -0.51 -1.42 -1.45; N -0.51 1.42 -1.45; N 1.90 0.00 -1.53; H -0.90 -2.19 -0.87; H -0.90 2.19 -0.87; H 2.56 0.00 -0.74; H -3.14 0.00 -0.60; Ta -1.44 0.00 -2.87; Ta 1.13 -1.48 -2.87; Ta 1.13 1.48 -2.87; N -3.12 0.00 -1.63; H 1.99 2.93 -0.61; H 1.99 -2.93 -0.61; N 1.98 -2.94 -1.63; N 1.98 2.94 -1.63"}, "other site 1": {"energy_over_the_lowest_site_eV": 0.18, "nearest_neighbours_A": "3 N at 2.08, 3 H at 2.56, 3 Ta at 3.25", "height_over_the_clean_slab's_outermost_atom_A": 0.5, "most_displaced_atom_of_the_slab": "H, by 0.80 Å", "adatom's_Bader_charge_e": 1.42, "adatom's_Hirshfeld_moment_muB": 0.0, "change_in_the_work_function_eV": -0.58, "atoms_around_the_adatom_A": "Sb 0.00 0.00 0.00; N -0.81 1.40 -1.31; N -0.81 -1.40 -1.31; N 1.61 0.00 -1.31; H -1.23 2.13 -0.72; H -1.23 -2.13 -0.71; H 2.46 0.00 -0.71; Ta -1.72 0.00 -2.76; Ta 0.86 1.49 -2.76; Ta 0.86 -1.49 -2.76; H -3.42 0.00 -0.49; H 1.71 -2.96 -0.49; H 1.71 2.96 -0.49; N -3.40 0.00 -1.51; N 1.70 2.94 -1.51; N 1.70 -2.94 -1.51"}, "structure with a surface bond to H opened": {"found": "Apart from the search, by a relaxation that began with the atom inside such a bond. Here one N–H bond has gone from 1.02 to 2.83 Å, with that H 1.76 Å from the adatom. Any other method relaxed this structure.", "nearest_neighbours_A": "1 H at 1.76, 1 N at 2.02", "height_over_the_clean_slab's_outermost_atom_A": 0.99, "most_displaced_atom_of_the_slab": "H, by 2.09 Å, with its neighbours 1 Sb at 1.76 Å", "adatom's_Hirshfeld_moment_muB": 0.09, "atoms_around_the_adatom_A": "Sb 0.00 0.00 0.00; H 1.71 0.16 0.37; N 0.19 0.02 -2.01; H -2.45 -1.50 -0.99; H -2.45 1.55 -0.99; H 0.14 -2.92 -0.98; H 0.13 2.98 -0.98; H 2.66 -1.41 -0.99; H 2.66 1.46 -0.99; N -2.43 -1.44 -2.01; N -2.43 1.50 -2.01; N 0.14 -2.92 -2.01; N 0.14 2.98 -2.01; Ta -0.73 -1.43 -3.24; Ta -0.73 1.49 -3.24; N 2.68 -1.44 -2.01; N 2.68 1.50 -2.02; Ta 1.83 0.03 -3.26"}}, "clean_surface": {"work_function_eV": {"rev-vdW-DF2": 3.18, "r²SCAN+rVV10": 2.89, "RPBE": 2.87}, "top_layer's_d_band_centre_from_the_Fermi_level_eV": {"rev-vdW-DF2": {"Ta": 2.07}}, "largest_Hirshfeld_moment_of_an_atom_muB": {"rev-vdW-DF2": 0.0, "r²SCAN+rVV10": 0.32, "RPBE": 0.0}}, "free_atom": {"moment_muB": {"rev-vdW-DF2": 3.0, "r²SCAN+rVV10": 3.0, "RPBE": 3.0}}, "notes_on_the_results": {"doubts": ["The search's lowest site opens no bond of the surface's caps. A separate start, with the atom inside one of the surface's bonds to H, ended with one N–H bond open, 0.41 eV lower in rev-vdW-DF2. So any barriers are those of a metastable adatom, and the barrier to that reaction wasn't calculated.", "In RPBE a saddle lies above the free atom, so the atom may leave the surface before it makes that hop.", "For the lowest site, saddle of the hop and clean slab, the program warned in r²SCAN+rVV10 that a lower magnetic order may exist.", "For the other site 1, the program warned in r²SCAN+rVV10 that it couldn't confirm the electronic state as the lowest.", "The clean slab is magnetic in r²SCAN+rVV10 (up to 0.32 μB on an atom), but not in rev-vdW-DF2 and RPBE. That magnetism may be an error of the functional, which its values then carry."]}, "run_times": ["r²SCAN+rVV10 relaxation of a clean slab (108 atoms): 7,607 s on 16 vCPUs (AMD EPYC).", "rev-vdW-DF2 relaxation of a clean slab, 2 runs (108 atoms): 105 to 492 s each on 16 vCPUs (AMD EPYC).", "search for sites and paths on the learned potential PET-MAD-S v1.6.0 (109 atoms): 532 s on 8 vCPUs (AMD EPYC).", "rev-vdW-DF2 single points that steer the search in the DFT code, 8 runs (109 atoms): 211 to 955 s each on 16 vCPUs (AMD EPYC 9755, Intel Xeon).", "search for sites and paths on the learned potential PET-OMAD-S v1.0.0, corrected to the DFT points so far, 5 runs (109 atoms): 254 to 371 s each on 8 vCPUs (AMD EPYC).", "rev-vdW-DF2 points that settle a minimum, and its search for lower states, in the DFT code, 2 runs (109 atoms): 1,252 to 1,532 s each on 16 vCPUs (AMD EPYC, Intel Xeon).", "rev-vdW-DF2 points that settle a saddle, and its search for lower states, in the DFT code, 3 runs (109 atoms): 1,229 to 5,178 s each on 16 vCPUs (AMD EPYC, Intel Xeon).", "search for sites between the caps, on the learned potential PET-MAD-S v1.6.0 (109 atoms): 96 s on 16 vCPUs (AMD EPYC).", "search for sites between the caps, on the learned potential PET-OMat-S v1.0.0 (109 atoms): 55 s on 16 vCPUs (AMD EPYC).", "rev-vdW-DF2 single point of a clean slab, with the search for lower states, in the DFT code (108 atoms): 520 s on 16 vCPUs (AMD EPYC).", "rev-vdW-DF2 states of a free atom in the DFT code (1 atoms): 109 s on 8 vCPUs (Intel Xeon).", "rev-vdW-DF2 points that settle a minimum, and its search for lower states, in the DFT code (109 atoms): 136 s on one H100.", "r²SCAN+rVV10 points that settle a minimum, and its search for lower states, in the DFT code (109 atoms): 111 s on one H100.", "RPBE relaxation of a clean slab, 2 runs (108 atoms): 105 to 1,161 s each on 16 vCPUs (AMD EPYC).", "RPBE points that settle a minimum, and its search for lower states, in the DFT code (109 atoms): 67 s on one H100.", "rev-vdW-DF2 single points for the adatom's vibrations in the DFT code, 2 runs (109 atoms): 544 to 1,446 s each on 16 vCPUs (AMD EPYC 9755).", "r²SCAN+rVV10 single point of a clean slab, with the search for lower states, in the DFT code (108 atoms): 3,255 s on 16 vCPUs (AMD EPYC).", "r²SCAN+rVV10 states of a free atom in the DFT code (1 atoms): 122 s on 8 vCPUs (AMD EPYC).", "r²SCAN+rVV10 points that settle a minimum, and its search for lower states, in the DFT code, 2 runs (109 atoms): 1,329 to 8,116 s each on 32 vCPUs (AMD EPYC, Intel Xeon).", "r²SCAN+rVV10 points that settle a saddle, and its search for lower states, in the DFT code, 2 runs (109 atoms): 999 to 2,762 s each on 32 vCPUs (AMD EPYC).", "RPBE single point of a clean slab, with the search for lower states, in the DFT code (108 atoms): 1,010 s on 16 vCPUs (AMD EPYC).", "RPBE states of a free atom in the DFT code (1 atoms): 24 s on 8 vCPUs (Intel Xeon).", "RPBE points that settle a minimum, and its search for lower states, in the DFT code, 2 runs (109 atoms): 893 to 1,022 s each on 16 vCPUs (AMD EPYC, Intel Xeon).", "RPBE points that settle a saddle, and its search for lower states, in the DFT code, 2 runs (109 atoms): 1,185 to 2,560 s each on 16 vCPUs (AMD EPYC)."]}